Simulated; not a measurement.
{"formula": "Pu2Br3F", "space_group": "C2/m", "property": "band gap", "method": {"name": "HSE06, without phonons or spin–orbit coupling", "program": "dft", "known_error": "We have no test on such magnets, and in our tests on four magnetic dioxides of actinides HSE06 missed the measured gap by 0.3 eV on average."}, "notes": ["The least direct gap is taken within one spin.", "HSE06's band edges were sought on its k-mesh, at points where the ground state's bands lie at or near their edges, and where its own levels pointed to a narrower gap. So a place that symmetry doesn't fix is usually taken from those bands, and is only rough.", "HSE06 with spin–orbit coupling isn't set up here for magnets.", "Spin–orbit coupling, which is left out, splits a partly filled f shell, and may change this gap markedly.", "Coordinates of k are in the reciprocal axes of the conventional cell.", "The remaining notes are on the crystal's structure and ground state.", "A partly filled 5f shell has several states in r²SCAN, and a calculation can end in one that is up to 0.1 eV per atom above the lowest, with another gap and another ranking of the magnetic orders. In our tests, r²SCAN's volumes for metals with moments on plutonium ran from 6% too small to 10% too large.", "The ground state's moments on plutonium are the spins alone, without the orbital moments that spin–orbit coupling brings. The real moments on plutonium, and their order, may be quite different, and in many such metals they vanish.", "DFT can miss strong correlation in the 5f bands of plutonium, so the real states at the Fermi level may be quite different.", "Without a U, r²SCAN+rVV10 can turn an insulating oxide or halide with moments into a metal.", "r²SCAN+rVV10 can give a metal moments that are too large, or that the real one lacks, and can choose the wrong order."], "values": {"band_gap_eV": 0.27, "gap_type": "indirect, but nearly direct", "valence_top_at": "zone-boundary point k = (0, 0, 0.5)", "conduction_bottom_at": "near k = (0.13, 0, 0.04)", "least_direct_gap_eV": 0.29, "least_direct_gap_at": "near k = (0.03, 0, −0.21)", "band_gap_with_spin_orbit_eV": null}, "structure": {"cell": {"a": 17.098, "b": 4.036, "c": 12.321, "beta": 124.49}, "sites": [["Pu", "4i", 0.1486, 0, 0.0249], ["Pu", "4i", 0.2751, 0, 0.6362], ["Br", "4i", 0.0633, 0, 0.1879], ["Br", "4i", 0.3596, 0, 0.1623], ["Br", "4i", 0.3804, 0, 0.5045], ["F", "4i", 0.3073, 0, 0.8526]], "relaxed_in": "r²SCAN+rVV10", "starting_structure": "a calculated one from the Alexandria database"}, "ground_state": {"method": "r²SCAN+rVV10", "program": "dft", "energy_above_hull_meV_per_atom": 72, "band_gap_eV": 0.0, "band_gap_with_spin_orbit_eV": 0.0, "magnetic_order": "ferromagnetic"}, "notes_on_the_results": {"notes": ["At their nearest, the two edges' k-points lie 0.25 Å⁻¹ apart.", "Both edges belong to the majority spin."]}, "run_times": {"this_property": ["HSE06 single point with band energies, unfinished (12 atoms, 48 k-points, bands at 10 k-points, spin-polarised): 5.0 h on 16 vCPUs (Intel Xeon).", "PBEsol+U single point, 2 runs (12 atoms, 12 k-points, spin-polarised): 38 s to 3.9 min each on 4 vCPUs (Intel Xeon).", "PBEsol+U search for the lowest filling of the orbitals (12 atoms, 12 k-points, spin-polarised, light settings): 72 s on 4 vCPUs (Intel Xeon).", "HSE06 single point with band energies, 3 runs (12 atoms, 48 k-points, spin-polarised): from 6.8 h (bands at 17 k-points) to 8.2 h (bands at 10 k-points) on 32 vCPUs (Intel Xeon), summing to 23 h.", "Together these used 817 vCPU-hours."]}}